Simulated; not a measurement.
{"formula": "NaLi2ScBr6", "space_group": "C2", "property": "effective masses", "method": {"name": "r²SCAN+rVV10 without spin–orbit coupling or phonons, as the bare bands' conductivity masses, averaged over each edge's carriers at 300 K", "program": "Our DFT code and BoltzTraP2 26.3.1"}, "notes": ["A carrier's mass is the harmonic mean over directions.", "The distance to the next band is the least at one k-point, among the states within 0.1 eV of the edge.", "Coordinates of k are in the reciprocal axes of the conventional cell.", "The remaining notes are on the crystal's structure and ground state.", "The gap of a halide in r²SCAN+rVV10 is typically 25 to 35% too narrow, by our tests."], "caution": "Some of these results are doubtful; see the notes after them.", "structure": {"cell": {"a": 6.712, "b": 11.621, "c": 7.089, "beta": 108.9}, "sites": [["Na", "2a", 0, 0, 0], ["Li", "2b", 0, 0.5032, 0.5], ["Li", "2b", 0, 0.8389, 0.5], ["Sc", "2b", 0, 0.1702, 0.5], ["Br", "4c", 0.2406, 0.0086, 0.7274], ["Br", "4c", 0.2392, 0.3325, 0.7249], ["Br", "4c", 0.2485, 0.1707, 0.2755]], "relaxed_in": "r²SCAN+rVV10", "starting_structure": "a calculated one, made by putting other elements into a structure from the Materials Project or the Crystallography Open Database and relaxing it with the learned potential PET-OMat"}, "values": {"electron_mass_mₑ": 5.2, "electron_masses_by_direction_mₑ": {"at 7° from a": 3.9, "along b": 5.7, "at 7° from the normal to the ab plane": 7.0}, "electron_density_of_states_mass_mₑ": 8.7, "effective_density_of_conduction_states_at_300_K_per_cm3": 6.4e+20, "conduction_bottom_at": "zone-boundary point k = (0.5, 0.5, −0.5)", "distance_to_the_next_conduction_band_eV": 0.0, "hole_mass_mₑ": 2.3, "hole_masses_by_direction_mₑ": {"along b": 1.7, "at 4° from a": 1.7, "at 4° from the normal to the ab plane": 11}, "hole_density_of_states_mass_mₑ": 4.6, "effective_density_of_valence_states_at_300_K_per_cm3": 2.5e+20, "valence_top_at": "Γ", "distance_to_the_next_valence_band_eV": 0.0}, "ground_state": {"method": "r²SCAN+rVV10", "program": "our DFT code", "energy_above_hull_meV_per_atom": 4, "magnetic_order": "none"}, "repeats": [{"of": "a calculation of effective masses", "report": ["Carrier masses, on the structure that our DFT code relaxed, by BoltzTraP2 on VASP's bands in r²SCAN+rVV10 without spin–orbit coupling, whose gap is 3.63 eV. They are averaged over the carriers in all of a band edge's valleys at 300 K, with one relaxation time. Below, k is in the reciprocal axes of the conventional cell.", "Electrons, whose edge lies at the zone-boundary point k = (0.5, 0.5, −0.5): 3.91 mₑ at 8° from a, 5.73 along b and 7.03 at 8° from the normal to the ab plane, with a harmonic mean of 5.24. Their density-of-states mass, with all bands and valleys, is 8.68 mₑ. At the edge's own wavevector, the next band lies 0.13 eV higher. Among the states within 0.1 eV of the edge, that vertical distance falls to zero.", "Holes, whose edge lies at Γ: 1.67 mₑ along b, 1.69 at 4° from a and 10.8 at 4° from the normal to the ab plane, with a harmonic mean of 2.34. Their density-of-states mass, with all bands and valleys, is 4.59 mₑ. At the edge's own wavevector, the next band lies 0.01 eV lower. Among the states within 0.1 eV of the edge, that vertical distance falls to zero.", "Each run chooses its own uniform k-mesh, which here has 192 points, so part of any difference from another run may be the mesh's."], "run_times": {"this_calculation": ["BoltzTraP2, band interpolation and Boltzmann transport (10 atoms, 8 bands, 693 irreducible k-points): 33 s on 4 vCPUs (AMD EPYC)."]}}], "notes_on_the_results": {"on_the_method": {"known_error": "We have no test on bands as narrow as its electrons', whose masses depend strongly on the functional, and whose real carriers often hop as small polarons, while in our tests the holes' masses of nine semiconductors were 13% off HSE06's."}}, "run_times": {"this_property": ["Our DFT code, r²SCAN+rVV10 single point with band energies, 6 runs (10 atoms, 32 k-points): from 7 s (bands at 115 k-points) to 18 s (bands at 320 k-points) on 16 vCPUs (AMD EPYC), summing to 75 s.", "BoltzTraP2, band interpolation and Boltzmann transport (10 atoms, 8 bands, 693 irreducible k-points): 30 s on 4 vCPUs (Intel Xeon).", "Together these used 22 vCPU-minutes."]}}